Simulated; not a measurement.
{"formula": "CsOH", "space_group": "Cmc2_1", "property": "relaxed structure and ground state", "method": {"name": "PBEsol", "program": "VASP 6.6.1", "in_general": "The crystal is relaxed with density functional theory in VASP, a plane-wave PAW code, using PBEsol, a GGA functional, with spin. DFT starts from a learned potential's guess (PET-MAD or PET-OMat) where that lies near the starting structure, and from the starting structure too where the guess goes far. A few collinear magnetic orders are tried wherever a moment survives, and the relaxation keeps the starting symmetry unless such an order lowers it. All this is at 0 K, for perfectly ordered crystals, without zero-point energy, spin–orbit coupling, a Hubbard U or long-range dispersion forces. VASP gives the energies, forces and stresses, and our own optimiser moves the atoms and the cell, with the stress corrected for the finite cutoff.", "caveats": ["At room temperature it is in Cmcm, with each H in one of two places at random. This is an ordered model of it."]}, "structure": {"cell": {"a": 4.303, "b": 11.125, "c": 4.383}, "sites": [["Cs", "4a", 0, 0.1386, 0], ["O", "4a", 0, 0.4132, 0.0352], ["H", "4a", 0, 0.4712, 0.8626]], "relaxed_in": "PBEsol", "starting_structure": "a calculated one from the Materials Project", "before_relaxation": {"space_group": "Cmc2_1", "cell": {"a": 4.322, "b": 11.383, "c": 4.504}, "sites": [["Cs", "4a", 0, 0.1384, 0], ["O", "4a", 0, 0.4083, 0.0287], ["H", "4a", 0, 0.467, 0.8709]]}}, "values": {"volume_Å3_per_atom": 17.48, "density_g_per_cm3": 4.75, "formation_energy_eV_per_atom": -1.363, "band_gap_eV": 3.92, "least_direct_gap_eV": 3.92, "magnetic_order": "none"}, "notes_on_the_results": {"notes": ["Relaxed CsOH: space group Cmc2_1, 6 atoms in the primitive cell, 17.48 Å³ per atom, 4.75 g/cm³", "Neighbours: Cs has 7 O at 3.02 to 3.31 Å. O has 1 H at 0.99 Å and 7 Cs at 3.02 to 3.31 Å. H has 1 O at 0.99 Å, and faces 1 O at 1.93 Å (O–H···O 179°). The shortest Cs–Cs distance is 3.78 Å.", "Formation energy: −1.363 eV per atom, from bcc Cs (space group Im-3m), O₂ molecules and H₂ molecules.", "Magnetism: no moments survive from a start with parallel spins.", "Band gap (PBEsol): 3.92 eV, direct, at Γ. The conduction bands are as low at the zone-boundary point k = (0, 1, 0), to within 0.01 eV. Here k is in the reciprocal axes of the conventional cell."]}, "run_times": {"this_calculation": ["VASP, PBEsol single point, 2 runs (6 atoms): 14 s (200 k-points) and 19 s (48 k-points, spin-polarised, light settings) on 16 vCPUs (Intel Xeon).", "The learned potential PET-OMat, finite-difference Hessian to precondition DFT's relaxation (6 atoms): 9 s on 4 vCPUs (AMD EPYC).", "VASP, PBEsol relaxation (6 atoms, 48 k-points, 6 steps): 49 s on 16 vCPUs (AMD EPYC).", "VASP, PBEsol single point with band energies (6 atoms, 120 k-points, bands at 154 k-points): 27 s on 16 vCPUs (Intel Xeon).", "Together these used 30 vCPU-minutes."]}}